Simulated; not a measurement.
{"formula": "Fr5BrF4", "space_group": "C2/m", "property": "electric field gradients and quadrupole couplings", "method": {"name": "r²SCAN+rVV10", "program": "dft", "known_error": "In our tests on 74 crystals, 83 quadrupole couplings of various elements lay typically 10% from the measured ones, and within 25% four times in five, though small ones can be far off."}, "notes": ["The gradients are for atoms at rest. Vzz is the tensor's principal value of largest size. A coupling is the size of eQVzz/h, for the isotope's tabulated quadrupole moment Q (Stone, IAEA, INDC(NDS)-0833, 2021). A site's number counts its element's sites in the structure's order.", "We haven't compared a gradient at Fr1, Fr2 and Fr3 with measurement, so the known error doesn't cover it.", "The values leave out spin–orbit coupling.", "The remaining notes are on the crystal's structure and ground state.", "Nearly all the compounds of Fr from which the hull is built are copies of like elements' compounds, so a missing competing phase is likelier than usual.", "The gap of a halide in r²SCAN+rVV10 is typically 25 to 35% too narrow, by our tests."], "caution": "Some of these results are doubtful; see the notes after them.", "values": {"sites": {"Fr1": {"Vzz_1e21_V_per_m2": 4.68, "asymmetry": 0.97}, "Fr2": {"Vzz_1e21_V_per_m2": 3.39, "asymmetry": 0.96}, "Fr3": {"Vzz_1e21_V_per_m2": 17.7, "asymmetry": 0.65}, "Br": {"Vzz_1e21_V_per_m2": -2.51, "asymmetry": 0.75, "Vzz_axis": "along b", "isotope": "79Br", "quadrupole_coupling_size_MHz": 18.7, "highest_NQR_line_MHz": 10.2}, "F1": {"Vzz_1e21_V_per_m2": 0.57, "asymmetry": 0.22}, "F2": {"Vzz_1e21_V_per_m2": -0.127, "asymmetry": 0.82}}}, "structure": {"cell": {"a": 14.487, "b": 4.409, "c": 11.524, "beta": 119.1}, "sites": [["Fr", "2a", 0, 0, 0], ["Fr", "4i", 0.2078, 0, 0.8291], ["Fr", "4i", 0.3835, 0, 0.6368], ["Br", "2c", 0, 0, 0.5], ["F", "4i", 0.1984, 0, 0.2675], ["F", "4i", 0.4108, 0, 0.1035]], "relaxed_in": "r²SCAN+rVV10", "starting_structure": "a guess, made by putting other elements into another crystal's structure, with its cell estimated from like compounds, by learned potentials and a fit to DFT's volumes"}, "ground_state": {"method": "r²SCAN+rVV10", "program": "dft", "energy_above_hull_meV_per_atom": 50, "magnetic_order": "none"}, "notes_on_the_results": {"notes": ["By Löwdin's projections, Br's p orbital along the axis of Vzz holds 1.94 electrons, and the two across it 1.92 each on average. These counts move charge from anions to cations, so they compare only between sites with like neighbours, and to about 0.03 electron. In our tests an imbalance of under 0.2 electron followed the gradient poorly.", "Where the asymmetry is near 1, Vzz's sign and axis say little."]}, "run_times": {"this_property": ["r²SCAN+rVV10 single point with electric field gradients (10 atoms, 120 k-points): 18 s on 16 vCPUs (Intel Xeon).", "r²SCAN+rVV10 single point (10 atoms, 120 k-points): 21 s on 16 vCPUs (Intel Xeon).", "Together these used 10 vCPU-minutes."]}}